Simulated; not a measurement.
{"formula": "SrPtAl4", "space_group": "Cmcm", "property": "plasma frequency and Fermi velocity", "method": {"name": "r²SCAN", "program": "The DFT code and BoltzTraP2 26.3.1", "known_error": "In our tests on 28 metals, its plasma frequencies missed the measured ones by 13% in the median and were mostly too high, most of all in the magnets Fe and FeSn, at 1.7 and 2.6 times the measured."}, "notes": ["BoltzTraP2 interpolated the bands from 436 irreducible k-points. The sums over the Fermi surface are at 300 K, without spin–orbit coupling. The plasma frequency is Drude's, unscreened. All electrons are taken to have one mean free path λ, which isn't calculated. Correlations that make electrons heavier are left out."], "values": {"plasma_frequency_eV": 4.89, "rms_fermi_velocity_1e5_m_per_s": 8.04, "resistivity_times_mean_free_path_1e-16_ohm_m2": 17.5, "lowest_plasma_frequency_eV": 3.2, "highest_plasma_frequency_eV": 5.99, "resistivity_times_mean_free_path_along_best_axis_1e-16_ohm_m2": 11.8, "resistivity_times_mean_free_path_along_worst_axis_1e-16_ohm_m2": 34.6}, "structure": {"cell": {"a": 4.274, "b": 16.289, "c": 6.833}, "sites": [["Sr", "4c", 0, 0.3809, 0.25], ["Pt", "4c", 0, 0.7221, 0.25], ["Al", "4a", 0, 0, 0], ["Al", "4c", 0, 0.5725, 0.25], ["Al", "8f", 0, 0.1893, 0.0541]], "relaxed_in": "r²SCAN", "starting_structure": "a calculated one from the Alexandria database"}, "ground_state": {"method": "r²SCAN", "program": "dft", "energy_above_hull_meV_per_atom": 84, "magnetic_order": "none"}, "notes_on_the_results": {"notes": ["The plasma frequency is 5.99 eV along a, 5.08 along c and 3.20 along b, with a root mean square of 4.89. On their own k-mesh, these sums have 0.28 states per eV and atom at the Fermi level.", "The resistivity times λ is 11.8 × 10⁻¹⁶ Ω m² along a, 17.2 along c and 34.6 along b, with a harmonic mean of 17.5."]}, "run_times": {"this_property": ["r²SCAN single point with band energies, 5 runs (12 atoms, 200 k-points): from 9 s (bands at 80 k-points) to 15 s (bands at 436 k-points) on 16 vCPUs (AMD EPYC), summing to 65 s.", "BoltzTraP2, band interpolation and Boltzmann transport, 3 runs (12 atoms, 6 bands): from 8 s (436 irreducible k-points) to 9 s (168 irreducible k-points) on 4 vCPUs (Intel Xeon), summing to 26 s.", "Together these used 19 vCPU-minutes."]}}